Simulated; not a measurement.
{"formula": "LaIrCuAl5", "space_group": "Imm2", "property": "orbital make-up of the electronic states", "method": {"name": "r²SCAN, with Löwdin's projections of the states", "program": "our DFT code", "known_error": "In our tests on 61 crystals, our DFT code and VASP agreed within 0.05 eV on a centre and 1 point on a share nine times in ten, but another choice of orbitals often changes a share by 10 to 60% of itself, and typically moves a centre by 0.1 eV, or by 0.3 for an early metal's d and 0.7 for a metal's p."}, "notes": ["Our DFT code projects the states on free atoms' orbitals, made orthogonal by Löwdin's method, and our own script averages over energy, so counts and shares are approximate.", "A shell's centre is the mean energy of the middle 80% of its filled states, over all its element's atoms, and its marks are the means around their 10% and 90% points. Its count includes its share of the bonds, so a formally empty shell has one too.", "Energies are from the Fermi level, and states are counted down to −12 eV, or −17 for La 5d and Al 3p. A shell may have gaps between its marks, so its centre is a mean and needn't be a level. Weight in a distant band can pull a mark far out, and the centre too.", "Densities of states are of both spins, and are converged to about 5%, except beside narrow peaks and in dips. Those at the Fermi level are averaged over about 0.1 eV, so beside a steep edge they take in its tail.", "The rest of the states lies in shells that aren't named, such as most elements' outer s, or in no orbital, as between the atoms. Most metals' empty p shells aren't projected on, so their neighbours' counts and shares take in part of that weight.", "The d shell of La is wide enough to take in part of the neighbours' states, so its weight in the filled states and at the Fermi level can be too high.", "The f shell of La is empty in the free atom, so its count is mixed in from other states, and its weight in the filled states and at the Fermi level depends much on the projection.", "These states are calculated without spin–orbit coupling, which would split Ir 5d."], "values": {"filled_shells": {"La 5d": {"electrons_per_atom": 2.2, "centre_eV": -2.47, "lower_mark_eV": -6.1, "upper_mark_eV": -0.5}, "La 4f": {"electrons_per_atom": 0.2, "centre_eV": -1.6, "lower_mark_eV": -4.6, "upper_mark_eV": -0.2}, "Ir 5d": {"electrons_per_atom": 8.2, "centre_eV": -3.42, "lower_mark_eV": -5.2, "upper_mark_eV": -1.5}, "Cu 3d": {"electrons_per_atom": 9.7, "centre_eV": -4.16, "lower_mark_eV": -4.9, "upper_mark_eV": -3.2}, "Al 3p": {"electrons_per_atom": 2.2, "centre_eV": -3.66, "lower_mark_eV": -7.7, "upper_mark_eV": -0.9}}, "states_at_the_fermi_level_per_eV_per_atom": 0.31, "mean_states_per_eV_per_atom_in_ranges_from_the_fermi_level": {"−1.5 to 0 eV": 0.39, "−0.3 to 0 eV": 0.3, "0 to 0.3 eV": 0.37, "0 to 1.5 eV": 0.32}, "shares_at_the_fermi_level_percent": {"Al 3p": 44, "La 5d": 20, "Ir 5d": 13, "La 4f": 4, "Cu 3d": 3, "the rest": 15}, "states_at_the_fermi_level_per_eV_per_atom_of_its_element": {"La 5d": 0.51, "La 4f": 0.1, "Ir 5d": 0.33, "Cu 3d": 0.077, "Al 3p": 0.22}}, "structure": {"cell": {"a": 4.076, "b": 7.175, "c": 9.867}, "sites": [["La", "2a", 0, 0, 0], ["Ir", "2b", 0, 0.5, 0.2294], ["Cu", "2b", 0, 0.5, 0.7503], ["Al", "2b", 0, 0.5, 0.9878], ["Al", "4d", 0, 0.1867, 0.6525], ["Al", "4d", 0, 0.1897, 0.3407]], "relaxed_in": "r²SCAN", "starting_structure": "a calculated one from the Open Quantum Materials Database"}, "ground_state": {"method": "r²SCAN", "program": "our DFT code", "energy_above_hull_meV_per_atom": 25, "magnetic_order": "none"}, "notes_on_the_results": {"notes": ["Within 1.5 eV of the Fermi level the density of states, per eV and atom and averaged over about 0.1 eV, is highest (0.56) at −1.35 eV. Within 1.5 eV of the Fermi level it is lowest (0.25) at +1.00 eV."]}, "run_times": {"this_property": ["Our DFT code, r²SCAN single point with density of states (8 atoms, 10×10×10 k-mesh, 19×19×19 k-mesh for the density of states): 70 s on 16 vCPUs (AMD EPYC)."]}}